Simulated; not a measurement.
{"formula": "Sr2Bi2O7", "space_group": "Imma", "property": "point defect", "of": {"defect": "O vacancy", "site": ["O", "8h", 0, 0.0949, 0.2747]}, "method": {"name": "HSE06 supercell at one k-point, with the atoms held where r²SCAN left them after a search in PBEsol, and corrected for its size", "program": "VASP 6.6.1, with our DFT code for the band gap and the permittivities, and pydefect 0.10.1 for the correction", "known_error": "Seven anion vacancies' levels were 0.5 eV from measured ones on average."}, "notes": ["Charges from +2 to 0 were calculated, in a supercell of 88 atoms whose images lie 11.1 Å apart. There, at one mean-value k-point, away from Γ, VASP relaxed nine defect structures with PBEsol, and then, with r²SCAN, the best at each charge that the defect held. A relaxation stops, often at its first step in the second functional, once it is predicted to gain under 4 meV more in the first or 8 meV in the second, and that gain is counted. One that runs out of steps may have up to 50 meV left. The size correction (after Kumagai and Oba) uses a static permittivity of 15 to 24 by axis. Of three sites it is on the one that is lowest at a charge of +2, by 0.08 and 0.52 eV in PBEsol. Its other charges were started only there, and on another site its levels may differ."], "caution": "Some of these results are doubtful; see the notes after them.", "values": {"host_band_gap_eV": 1.67, "stable_charges": null, "transition_levels": [{"charges": "+2/0", "above_valence_band_eV": null, "below_conduction_band_eV": null}]}, "structure": {"cell": {"a": 7.814, "b": 10.811, "c": 7.892}, "sites": [["Sr", "4a", 0, 0, 0], ["Sr", "4c", 0.25, 0.25, 0.25], ["Bi", "4b", 0, 0, 0.5], ["Bi", "4d", 0.25, 0.25, 0.75], ["O", "4e", 0, 0.25, 0.8526], ["O", "8h", 0, 0.0949, 0.2747], ["O", "16j", 0.2115, 0.1185, 0.5599]], "relaxed_in": "r²SCAN", "starting_structure": "a guess, made by putting other elements into another crystal's structure, and relaxing or resizing it with learned potentials"}, "ground_state": {"method": "r²SCAN", "program": "our DFT code", "energy_above_hull_meV_per_atom": 0, "magnetic_order": "none"}, "notes_on_the_results": {"notes": ["VASP then ran HSE06 on two of the defect's structures and on the perfect cell, with the atoms held. Those are the states that were stable in r²SCAN or might become so, and the hybrid hasn't tested any other charge. The valence-band top is the perfect cell's highest level, moved by r²SCAN's step from its k-point to the true top, and the gap of 1.7 eV is HSE06's by our DFT code. These values leave out spin–orbit coupling, which widens the ground state's gap by 0.04 eV.", "As the Fermi level rises through the gap, the defect's charge seems to go from +2 to 0. (+2/0) isn't settled: at a charge of +1, the search for a trapped electron found only one that has at most a quarter of its orbital on any one atom, and whose depth this method can't give. Whatever that state's energy, the charges +2 and 0 cross 1.47 eV above the valence-band top and 0.19 eV below the conduction-band bottom. The charge of 0 may not be stable at all, since the state at a charge of +1 may lie lower. No negative state was found to be stable in the gap.", "Counting from the valence-band top, the study from r²SCAN's energies, in the same gap, has (+2/0) unsettled at 1.51 eV. Not all of that study's levels are settled.", "At a charge of +2, its nearest Bi (at first 2.05 Å away) moves about 0.25 Å outwards, and its nearest Sr (at first 2.40 Å away) moves by under 0.05 Å on average. At a charge of 0, its nearest Bi (at first 2.05 Å away) moves by under 0.05 Å on average, and its nearest Sr (at first 2.40 Å away) moves by under 0.05 Å on average.", "No run was made at a negative charge, since the search stops where PBEsol shows no level of the defect's own for more electrons, so such a state isn't ruled out.", "The remaining notes are on the crystal's structure and ground state.", "At its size, the gap in r²SCAN is typically 20 to 40% too narrow, by our tests, and can be under half the real one."]}, "run_times": {"this_property": ["Our DFT code, r²SCAN single point (22 atoms, 3×3×3 k-mesh): 12 s on 4 vCPUs (AMD EPYC).", "Our DFT code, HSE06 single point with band energies (22 atoms, 48 k-points, bands at 3 k-points): 16 min on 16 vCPUs (AMD EPYC).", "Our DFT code, r²SCAN single point with band energies (22 atoms, 4×4×4 k-mesh, bands at 4 k-points): 23 s on 4 vCPUs (AMD EPYC).", "Our DFT code, r²SCAN DFPT Γ-point phonons, permittivity and Born charges with their ground state (22 atoms, 4×4×4 k-mesh, further k-points of its own for the field's response): 2.1 min on 16 vCPUs (AMD EPYC).", "pydefect, finite-size charge corrections, 12 runs: 2 to 4 s each on 4 vCPUs, summing to 35 s.", "Its runs, timed or not, include those on the perfect crystal, and the semilocal search for the defect's structures."]}}